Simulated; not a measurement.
{"formula": "MnFe2O4", "space_group": "Fd-3m", "property": "core-level binding energy in X-ray photoemission", "of": {"line": "O 1s"}, "method": {"name": "HSE06 without the valence electrons' spin–orbit coupling, with a core electron taken out of one atom in a supercell of 56 atoms, and the valence electrons relaxed (ΔSCF)", "program": "dft", "known_error": "In our tests without moments, this calculation in HSE06 missed 25 measured lines of B to Ti by 0.45 eV on average, mostly on the low side."}, "notes": ["Counted from the valence band's top, an energy tells as much of that top as of the atom's charge, and a spectrum that is counted from the Fermi level would lie higher.", "The energies are the calculation's own, with no measured line to set their scale. In the supercell, the DFT code's search for a lower state of the electrons was off. Satellites, vibrations and surfaces are left out.", "The remaining notes are on the crystal's structure and ground state.", "In our tests on oxides, the gap in r²SCAN with a U missed measured ones by 0.5 eV on average, and was about as often too wide as too narrow.", "r²SCAN+U can choose the wrong magnetic order, or give one to a crystal that really has none."], "structure": {"origin_choice": 2, "cell": {"a": 8.533}, "sites": [["Mn", "8a", 0.125, 0.125, 0.125], ["Fe", "16d", 0.5, 0.5, 0.5], ["O", "32e", 0.2613, 0.2613, 0.2613]], "relaxed_in": "r²SCAN+U (U = 1.7 eV on Mn and 2.5 eV on Fe)", "starting_structure": "a calculated one from the Materials Project"}, "values": {"binding_energy_from_the_valence_band_top_eV": 527.97, "counted_from": "the valence band's top"}, "ground_state": {"method": "r²SCAN+U", "program": "dft", "energy_above_hull_meV_per_atom": 0, "magnetic_order": "ferrimagnetic"}, "notes_on_the_results": {"notes": ["The same calculation in plain r²SCAN gives 529.38 eV. Part of that difference is the core's own, and alike in all of the element's crystals.", "The spins were started in the crystal's ferrimagnetic order, but without its U.", "The hole leaves the supercell charged. The DFT code adds 0.36 eV for its periodic images, with the electrons' permittivity of 6.7 that it gives in PBEsol+U."]}, "run_times": {"this_property": ["HSE06 single point (14 atoms, 108 k-points, spin-polarised): 31 s on 16 vCPUs (AMD EPYC).", "PBEsol+U DFPT permittivity and Born charges with their ground state (14 atoms, 6×6×6 k-mesh, 8×8×8 k-mesh for the field's response in a reduced basis, spin-polarised): 62 s on 16 vCPUs (AMD EPYC).", "pydefect, image-charge correction: 2 s on 4 vCPUs (AMD EPYC).", "HSE06 ΔSCF core-level binding energy from a ground state and a core-hole run (56 atoms, 3×3×3 k-mesh, spin-polarised): 18 min on 32 vCPUs (Intel Xeon).", "r²SCAN+U single point (14 atoms, 108 k-points, spin-polarised): 4 s on 4 vCPUs (AMD EPYC).", "r²SCAN single point (14 atoms, 108 k-points, spin-polarised): 5 s on 4 vCPUs (AMD EPYC).", "r²SCAN ΔSCF core-level binding energy from a ground state and a core-hole run (56 atoms, 3×3×3 k-mesh, spin-polarised): 80 s on 16 vCPUs (AMD EPYC).", "Together these used 10 vCPU-hours."]}}